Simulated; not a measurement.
{"formula": "Cd2PaVO6", "space_group": "R3", "property": "relaxed structure and formation energy", "method": {"name": "r²SCAN", "program": "dft", "known_error": "On compounds of Pa to Cm in our tests, with or without rVV10, it missed over 50 measured formation enthalpies by 0.07 to 0.08 eV per atom and 147 volumes by 2.2% on average. Its competing phases and elements may have used any of our builds. Put on one zero, their energies agreed within 0.13 meV per atom in nine of ten, but about one magnetic run in fifty ended in another state."}, "notes": ["A learned potential took the relaxation's first steps, and DFT finished it. No distortion of lower symmetry was looked for, except any that an order of spins or orbitals brings, so the crystal may be unstable against one.", "The values with spin–orbit coupling rest on a further run, with no atom moved and the spins started along c. All the others leave it out. With Pa to Cm we haven't tested the coupling's effect on the formation energy against measurement, and it can differ much between functionals and between programs.", "The hull is built from a list of measured and predicted phases of these elements, in the same method. Most of those were relaxed by a learned potential and then loosely by DFT, which in a few left the potential's cell as it was.", "In our tests the cohesive energies of 22 transition metals missed by 0.4 eV per atom on average, and a compound carries its elements' errors in proportion.", "In our tests the cohesive energies of Th to Cm missed by up to 1 eV per atom.", "A label such as Cd1 counts that element's sites, in the structure's order.", "Our list of phases has no other structure of this formula, so none was compared.", "Few compounds of Pa have been made, so a missing competing phase is likelier than usual.", "Protactinium has no stable isotope, so this crystal is radioactive.", "r²SCAN can choose the wrong magnetic order, or give one to a crystal that really has none."], "caution": "Some of these results are doubtful; see the notes after them.", "values": {"formation_energy_eV_per_atom": -2.467, "energy_above_hull_meV_per_atom": 96, "cohesive_energy_eV_per_atom": 5.49, "band_gap_eV": 0.5, "gap_is_direct": false, "least_direct_gap_eV": 0.88, "density_g_per_cm3": 7.71, "volume_Å3_per_atom": 12.98, "magnetic_order": "ferromagnetic", "kind_of_order_is_decided_in_this_method": false, "net_moment_μB_per_formula_unit": 2.0, "formation_energy_with_spin_orbit_eV_per_atom": -2.478, "band_gap_with_spin_orbit_eV": 0.49, "dimensions_of_bonding": 3, "is_polar": true, "nearest_neighbours_Å": {"V–O": 2.02, "Pa–O": 2.17, "Cd–O": 2.21}, "neighbours": {"Cd1": "6 O (3 at 2.21 and 3 at 2.55 Å)", "Cd2": "6 O (3 at 2.22 and 3 at 2.62 Å)", "Pa": "6 O (3 at 2.17 and 3 at 2.21 Å) [PaO₆ octahedron, angles 86 to 95°]", "V": "6 O (3 at 2.02 and 3 at 2.04 Å) [VO₆ octahedron, angles 86 to 94°]", "O1": "1 V at 2.02 Å, 1 Pa at 2.21 Å and 2 Cd at 2.22 and 2.55 Å", "O2": "1 V at 2.04 Å, 1 Pa at 2.17 Å and 2 Cd at 2.21 and 2.62 Å"}, "shortest_distances_of_other_pairs_Å": {"Cd–Pa": 3.24, "Cd–V": 3.31, "Cd–Cd": 3.97}, "lowest_mixture_of_other_formulas": [{"formula": "CdVO3", "space_group": "Pnma", "share_of_atoms": 0.5, "formation_energy_eV_per_atom": -2.129, "structure_is_from": "the Materials Project"}, {"formula": "CdPa2O6", "space_group": "Immm", "share_of_atoms": 0.45, "formation_energy_eV_per_atom": -3.33, "structure_is_by_analogy": true}, {"formula": "Cd", "share_of_atoms": 0.05}], "energy_above_that_mixture_meV_per_atom": 96}, "structure": {"cell": {"a": 5.569, "c": 14.494}, "sites": [["Cd", "3a", 0, 0, 0], ["Cd", "3a", 0, 0, 0.4937], ["Pa", "3a", 0, 0, 0.2238], ["V", "3a", 0, 0, 0.7221], ["O", "9b", 0.0552, 0.3313, 0.796], ["O", "9b", 0.0673, 0.7085, 0.3027]], "relaxed_in": "r²SCAN", "before_relaxation": {"source": "a calculated one from the Alexandria database", "space_group": "R3", "cell": {"a": 5.633, "c": 14.754}, "sites": [["Cd", "3a", 0, 0, 0], ["Cd", "3a", 0, 0, 0.4932], ["Pa", "3a", 0, 0, 0.2227], ["V", "3a", 0, 0, 0.721], ["O", "9b", 0.0569, 0.3336, 0.7963], ["O", "9b", 0.0659, 0.7109, 0.3016]]}}, "notes_on_the_results": {"notes": ["Another state ties with parallel spins, which are shown by convention.", "Through its 6 O, Cd1 shares a face with 1 Pa, edges with 3 V, and corners with 6 Cd (Cd–O–Cd 112 to 115°) and 3 Pa. Through its 6 O, Cd2 shares a face with 1 V, edges with 3 Pa, and corners with 6 Cd (Cd–O–Cd 112 to 115°) and 3 V. Through its 6 O, Pa shares a face with 1 Cd, edges with 3 Cd, and corners with 3 Cd and 6 V. Through its 6 O, V shares a face with 1 Cd, edges with 3 Cd, and corners with 3 Cd and 6 Pa.", "The formation energy is relative to hcp Cd, tetragonal Pa, bcc V and O₂ molecules.", "The magnetic order is undecided, since the lowest states are too close to rank with confidence.", "The gap depends on the order: in r²SCAN and on the same k-points, another state, with opposed spins and no net moment, has a gap that is 0.20 eV wider.", "The band gap is indirect, from the zone-boundary point k = (0, 0.5, 1) to Γ. Both edges of the gap belong to the majority spin. The least direct gap within one spin lies at the zone-boundary point k = (0, 0, 1.5). Here k is in the reciprocal axes of the conventional cell.", "Without a U, the gap in r²SCAN of a compound with moments on an open d shell can be several times too narrow."]}, "run_times": {"relaxation_and_ground_state": ["The learned potential PET-OMat, first guess at the structure, which DFT may not use (10 atoms): 10 s on 4 vCPUs (Intel Xeon).", "r²SCAN single point, 5 runs (10 atoms): from 14 s (162 k-points, light settings) to 26 s (200 k-points, spin-polarised, light settings) on 4 vCPUs (Intel Xeon), summing to 1.7 min.", "r²SCAN single point, 8 runs (spin-polarised): from 13 s (20 atoms, 81 k-points, light settings) to 46 s (20 atoms, 100 k-points, light settings) on 16 vCPUs, summing to 3.0 min.", "r²SCAN relaxation (10 atoms, 162 k-points, spin-polarised, 6 steps): 9 s on 16 vCPUs (AMD EPYC).", "r²SCAN single point with band energies, 2 runs (10 atoms, 392 k-points, spin-polarised): 13 s (bands at 174 k-points) and 13 s (bands at 13 k-points) on 16 vCPUs.", "r²SCAN single point with band energies (10 atoms, 98 k-points, bands at 15 k-points, spin-polarised): 19 s on 4 vCPUs (Intel Xeon).", "r²SCAN+SOC single point with band energies (10 atoms, 98 k-points, bands at 15 k-points): 10 s on 16 vCPUs (AMD EPYC).", "Together these used 68 vCPU-minutes."]}}